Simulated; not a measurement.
{"formula": "AgMg2InS4", "space_group": "Cm", "property": "spin–orbit splittings at the band edges", "method": {"name": "r²SCAN with spin–orbit coupling", "program": "dft", "known_error": "In our tests on 11 semiconductors with no atom heavier than tellurium, r²SCAN's split-off energies were typically 5% under the measured ones (in Carrier and Wei, arXiv:cond-mat/0403409), while its gaps are usually too narrow, and its spin splittings have had only one test against measurement (Sakano et al., arXiv:1205.3005)."}, "notes": ["The bands, and so the gap, were made self-consistent with spin–orbit coupling, with no atom moved.", "Coordinates of k are in the reciprocal axes of the conventional cell.", "The remaining notes are on the crystal's structure and ground state.", "r²SCAN puts Cu's and Ag's filled d levels too high, so such a compound's gap is typically 0.6 to 1.1 eV too narrow, and can close."], "structure": {"cell": {"a": 14.794, "b": 4.067, "c": 7.064, "beta": 117.36}, "sites": [["Ag", "2a", 0, 0, 0], ["Mg", "2a", 0.2298, 0, 0.5718], ["Mg", "2a", 0.7373, 0, 0.086], ["In", "2a", 0.4774, 0, 0.513], ["S", "2a", 0.1899, 0, 0.1998], ["S", "2a", 0.4143, 0, 0.7735], ["S", "2a", 0.6698, 0, 0.6888], ["S", "2a", 0.9283, 0, 0.2777]], "relaxed_in": "r²SCAN", "starting_structure": "a calculated one, made by putting other elements into a structure from the Materials Project or the Crystallography Open Database and relaxing it with the learned potential PET-OMat"}, "values": {"r²SCAN_gap_without_the_coupling_eV": 1.05, "r²SCAN_gap_with_the_coupling_eV": 1.05, "valence_top_at": "near k = (1, 0.01, 0)", "conduction_bottom_at": "Γ", "valence_spin_splitting_meV": 5, "valence_spin_splitting_coefficient_α_eV_Å": 0.22, "conduction_spin_splitting_meV": 0, "conduction_spin_splitting_coefficient_α_eV_Å": "under 0.05"}, "ground_state": {"method": "r²SCAN", "program": "dft", "energy_above_hull_meV_per_atom": 37, "magnetic_order": "none"}, "notes_on_the_results": {"notes": ["Without the coupling, neither edge is a threefold level that lies clear of the other bands, so no split-off energy is given.", "Spins at the valence edge: the band's two branches lie 4.7 meV apart. The edge lies 0.011 Å⁻¹ from the zone-boundary point k = (1, 0, 0), where time reversal makes them meet, and 1.2 meV higher than the band there. Near that point they part by 2αk, with a linear coefficient α of 0.22 eV Å along [0 1 0] and next to nothing across it. The spins keep mostly to one axis, roughly along [1 0 −1]. Their component along it makes up 99% of their squared length, with each direction of k weighted by its splitting squared. Rashba's pattern makes up 58% of the spins' squared length, with the same weights.", "Spins at the conduction edge: the band's two branches lie within 1 meV of each other. Near Γ they have no splitting that is linear in k, or one with a coefficient under 0.05 eV Å. The fit gives about 0.033, which is too small to be resolved here."]}, "run_times": {"this_property": ["r²SCAN+SOC single point with band energies (8 atoms, 48 k-points, with a search for the band edges over many further k-points): 27 s on 16 vCPUs (AMD EPYC)."]}}